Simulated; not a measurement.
{"formula": "Y8GaP3Se4", "space_group": "R-3m", "property": "plasma frequency and Fermi velocity", "method": {"name": "r²SCAN", "program": "The DFT code and BoltzTraP2 26.3.1", "known_error": "In our tests on 28 metals, its plasma frequencies missed the measured ones by 13% in the median and were mostly too high, most of all in the magnets Fe and FeSn, at 1.7 and 2.6 times the measured."}, "notes": ["BoltzTraP2 interpolated the bands from 417 irreducible k-points. The sums over the Fermi surface are at 300 K, without spin–orbit coupling. The plasma frequency is Drude's, unscreened. All electrons are taken to have one mean free path λ, which isn't calculated. Correlations that make electrons heavier are left out."], "values": {"plasma_frequency_eV": 3.38, "rms_fermi_velocity_1e5_m_per_s": 6.33, "resistivity_times_mean_free_path_1e-16_ohm_m2": 27.7, "lowest_plasma_frequency_eV": 3.19, "highest_plasma_frequency_eV": 3.47, "resistivity_times_mean_free_path_along_best_axis_1e-16_ohm_m2": 26.4, "resistivity_times_mean_free_path_along_worst_axis_1e-16_ohm_m2": 30.7}, "structure": {"cell": {"a": 8.112, "c": 20.138}, "sites": [["Y", "6c", 0, 0, 0.2572], ["Y", "18h", 0.1667, 0.8333, 0.589], ["Ga", "3a", 0, 0, 0], ["P", "9e", 0.5, 0, 0], ["Se", "3b", 0, 0, 0.5], ["Se", "9d", 0.5, 0, 0.5]], "relaxed_in": "r²SCAN", "starting_structure": "a calculated one from the Alexandria database"}, "ground_state": {"method": "r²SCAN", "program": "dft", "energy_above_hull_meV_per_atom": 18, "magnetic_order": "none"}, "notes_on_the_results": {"notes": ["The plasma frequency is 3.47 eV in the ab plane and 3.19 along c, with a root mean square of 3.38. On their own k-mesh, these sums have 0.26 states per eV and atom at the Fermi level.", "The resistivity times λ is 26.4 × 10⁻¹⁶ Ω m² in the ab plane and 30.7 along c, with a harmonic mean of 27.7."]}, "run_times": {"this_property": ["r²SCAN single point with band energies, 7 runs (16 atoms, 5×5×5 k-mesh): from 11 s (bands at 32 k-points) to 66 s (bands at 320 k-points) on 16 vCPUs (AMD EPYC), summing to 3.6 min.", "BoltzTraP2, band interpolation and Boltzmann transport, 4 runs (16 atoms): from 3 s (3 bands, 32 irreducible k-points) to 4 s (4 bands, 417 irreducible k-points) on 4 vCPUs (Intel Xeon), summing to 14 s.", "Together these used 59 vCPU-minutes."]}}